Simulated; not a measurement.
{"formula": "K2NHS2O7", "space_group": "P2_1/c", "property": "band gap", "method": {"name": "HSE06, without phonons or spin–orbit coupling, but for the values that name the coupling", "program": "dft"}, "values": {"band_gap_eV": 7.35, "gap_type": "direct", "valence_top_at": "Γ", "conduction_bottom_at": "Γ", "least_direct_gap_eV": 7.35, "band_gap_with_spin_orbit_eV": 7.35}, "structure": {"cell": {"a": 7.505, "b": 10.064, "c": 10.949, "beta": 109.78}, "sites": [["K", "4e", 0.0425, 0.2487, 0.0138], ["K", "4e", 0.3454, 0.5993, 0.8165], ["N", "4e", 0.3105, 0.0048, 0.8489], ["H", "4e", 0.3559, 0.5582, 0.4271], ["S", "4e", 0.0822, 0.5447, 0.2682], ["S", "4e", 0.4384, 0.242, 0.8717], ["O", "4e", 0.0277, 0.0161, 0.1477], ["O", "4e", 0.0186, 0.0291, 0.6475], ["O", "4e", 0.1124, 0.6859, 0.2536], ["O", "4e", 0.3007, 0.1324, 0.907], ["O", "4e", 0.3694, 0.6915, 0.5685], ["O", "4e", 0.3797, 0.2487, 0.2319], ["O", "4e", 0.3942, 0.1436, 0.437]], "relaxed_in": "r²SCAN", "starting_structure": "a measured one from the Crystallography Open Database"}, "ground_state": {"method": "r²SCAN", "program": "dft", "energy_above_hull_meV_per_atom": 170, "band_gap_eV": 6.2, "magnetic_order": "none"}, "notes_on_the_results": {"notes": ["Spin–orbit coupling doesn't change the gap in r²SCAN on this structure, and so is taken not to change HSE06's."], "on_the_method": {"known_error": "In our tests on 19 crystals other than halides to which it gave over 6 eV, HSE06 missed the measured gap, mostly an edge of absorption, by 0.65 eV on average, and was usually too narrow."}}, "run_times": {"this_property": ["HSE06 single point with band energies (52 atoms, 6 k-points, bands at 6 k-points): 48 s on 16 vCPUs (AMD EPYC).", "r²SCAN+SOC single point with band energies (52 atoms, 20 k-points, with a search for the band edges over many further k-points): 56 s on 16 vCPUs (AMD EPYC).", "Together these used 28 vCPU-minutes.", "Of these, the runs added for a study of the band edges with spin–orbit coupling (methods run: r²SCAN+SOC) used 15 vCPU-minutes.", "A calculation may also rest on runs that weren't added for it."]}}